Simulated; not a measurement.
{"formula": "PrB6", "space_group": "Pm-3m", "property": "relaxed structure and ground state", "method": {"name": "MS2", "program": "VASP 6.6.1", "in_general": "The crystal is relaxed with density functional theory in VASP, a plane-wave PAW code, using MS2, a meta-GGA functional, with spin. DFT starts from a learned potential's guess (PET-MAD or PET-OMat) where that lies near the starting structure, and from the starting structure too where the guess goes far. A few collinear magnetic orders are tried wherever a moment survives, and the relaxation keeps the starting symmetry unless such an order lowers it. All this is at 0 K, for perfectly ordered crystals, without zero-point energy, spin–orbit coupling, a Hubbard U or long-range dispersion forces. VASP gives the energies, forces and stresses, and our own optimiser moves the atoms and the cell, with the stress corrected for the finite cutoff. In our tests, runs on one structure settled in states up to 0.17 eV per atom apart, and volumes were up to 8% too small.", "caveats": ["Holding 4f in the core can leave false steps in formation energy against La and Lu, which keep it in the valence. We haven't measured them in MS2. A frozen 4f shell overstates the lanthanides' contraction. In our r²SCAN tests against measured cells, insulators' volumes were typically 2% too large with Pr or Nd and 1 to 2% too small with Dy to Tm, against 0.5% too large with Y, La or Lu.", "Our PAW files hold the 4f electrons of Pr in the core, as those of a trivalent ion, so its 4f moments and levels are left out unless a method treats that shell by name."]}, "notes": ["Pr is calculated as trivalent, with its 4f electrons held in the core, so their moment and levels are left out.", "Holding 4f in the core can leave false steps in formation energy against La and Lu, which keep it in the valence. We haven't measured them in MS2. A frozen 4f shell overstates the lanthanides' contraction. In our r²SCAN tests against measured cells, insulators' volumes were typically 2% too large with Pr or Nd and 1 to 2% too small with Dy to Tm, against 0.5% too large with Y, La or Lu."], "values": {"volume_Å3_per_atom": 10.0, "density_g_per_cm3": 4.88, "formation_energy_eV_per_atom": -0.489, "band_gap_eV": 0.0, "magnetic_order_without_4f_moments": "none"}, "structure": {"cell": {"a": 4.121}, "sites": [["Pr", "1a", 0, 0, 0], ["B", "6f", 0.1999, 0.5, 0.5]], "relaxed_in": "MS2", "starting_structure": "a measured one from the Crystallography Open Database", "before_relaxation": {"space_group": "Pm-3m", "cell": {"a": 4.121}, "sites": [["Pr", "1a", 0, 0, 0], ["B", "6f", 0.207, 0.5, 0.5]]}}, "measured": ["Measured at an unlisted temperature: a = 4.121 Å (Wyckoff, The Structure of Crystals, supplement to the second edition, 1935; COD 5910067). Cells that old were often given in kX units, and so may be 0.2% too short. The relaxed volume is the same. In the measured cell, the relaxed fractional coordinates put every atom within 0.03 Å of its measured place."], "notes_on_the_results": {"notes": ["Relaxed PrB₆: space group Pm-3m, 7 atoms in the primitive cell, 10.00 Å³ per atom, 4.88 g/cm³", "Neighbours: Pr has 24 B at 3.03 Å. B has 5 B (1 at 1.65 and 4 at 1.75 Å) and 4 Pr at 3.03 Å.", "Formation energy: −0.489 eV per atom, from double hcp Pr (space group P6_3/mmc) and α-rhombohedral B (space group R-3m).", "Magnetism: no moments survive from a start with parallel spins. Pr's 4f moment is left out, since its 4f electrons are held in the core.", "Band gap (MS2): none, so it is a metal. The density of states at the Fermi level, averaged over about 0.1 eV, is 0.11 per eV per atom."]}, "run_times": {"this_calculation": ["VASP, MS2 single point, 2 runs (7 atoms): 24 s (5×5×5 k-mesh, spin-polarised, light settings) and 24 s (686 k-points) on 4 vCPUs (AMD EPYC).", "The learned potential PET-OMat, finite-difference Hessian to precondition DFT's relaxation (7 atoms): 9 s on 4 vCPUs (AMD EPYC).", "VASP, MS2 relaxation (7 atoms, 7×7×7 k-mesh, 3 steps): 96 s on 4 vCPUs (Intel Xeon).", "VASP, MS2 single point with band energies (7 atoms, 686 k-points, bands at 78 k-points): 81 s on 4 vCPUs (Intel Xeon).", "Together these used 16 vCPU-minutes."]}}